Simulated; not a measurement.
{"formula": "Tm2Cr2C3", "space_group": "C2/m", "property": "plasma frequency and Fermi velocity", "method": {"name": "r²SCAN", "program": "Our DFT code and BoltzTraP2 26.3.1", "known_error": "In our tests on 28 metals, its plasma frequencies missed the measured ones by 13% in the median and were mostly too high, most of all in the magnets Fe and FeSn, at 1.7 and 2.6 times the measured."}, "notes": ["BoltzTraP2 interpolated the bands from 326 irreducible k-points. The sums over the Fermi surface are at 300 K, without spin–orbit coupling. The plasma frequency is Drude's, unscreened. All electrons are taken to have one mean free path λ, which isn't calculated. Correlations that make electrons heavier are left out.", "These are the figures of the magnetic order that is given, and can change much with that order.", "The remaining notes are on the crystal's structure and ground state.", "Tm is calculated as trivalent, with its 4f electrons held in the core, so their moment and levels are left out. Its PAW file is pslibrary's, regenerated with an added f projector that was set by agreement with VASP.", "r²SCAN can give a metal moments that are too large, or that the real one lacks, and can choose the wrong order."], "structure": {"cell": {"a": 10.384, "b": 3.335, "c": 5.453, "beta": 106.21}, "sites": [["Tm", "4i", 0.3923, 0, 0.6839], ["Cr", "4i", 0.1551, 0, 0.8857], ["C", "2a", 0, 0, 0], ["C", "4i", 0.2834, 0, 0.2338]], "relaxed_in": "r²SCAN", "starting_structure": "a calculated one from the Materials Project"}, "values": {"plasma_frequency_eV": 2.16, "rms_fermi_velocity_1e5_m_per_s": 2.57, "resistivity_times_mean_free_path_1e-16_ohm_m2": 28.0, "lowest_plasma_frequency_eV": 1.48, "highest_plasma_frequency_eV": 2.99, "resistivity_times_mean_free_path_along_best_axis_1e-16_ohm_m2": 15.0, "resistivity_times_mean_free_path_along_worst_axis_1e-16_ohm_m2": 56.4}, "ground_state": {"method": "r²SCAN", "program": "our DFT code", "energy_above_hull_meV_per_atom": 0, "magnetic_order_without_4f_moments": "antiferromagnetic"}, "notes_on_the_results": {"notes": ["The plasma frequency is 2.99 eV along b, 1.69 at 15° from c and 1.48 at 15° from the normal to the bc plane, with a root mean square of 2.16. On their own k-mesh, these sums have 0.35 states per eV and atom at the Fermi level.", "The resistivity times λ is 15.0 × 10⁻¹⁶ Ω m² along b, 43.9 at 10° from c and 56.4 at 10° from the normal to the bc plane, with a harmonic mean of 28.0."]}, "run_times": {"this_property": ["Our DFT code, r²SCAN single point with band energies, 3 runs (14 atoms, 486 k-points, spin-polarised): from 26 s (bands at 126 k-points) to 42 s (bands at 320 k-points) on 16 vCPUs (AMD EPYC), summing to 1.8 min.", "BoltzTraP2, band interpolation and Boltzmann transport, 2 runs (14 atoms, 12 bands): 5 s (126 irreducible k-points) and 5 s (326 irreducible k-points) on 4 vCPUs (AMD EPYC).", "Together these used 30 vCPU-minutes."]}}